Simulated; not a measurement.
{"formula": "Sc2HfCo2", "space_group": "Cmmm", "property": "magnetic ground state among collinear orders", "method": {"name": "r²SCAN", "program": "dft", "known_error": "On metals of V to Ni other than oxides and halides in our tests, it told rightly whether a magnet has a net moment or is an antiferromagnet in 82 of 96, made strong magnets' net moments 14% too large on average, and gave moments to 13 of 22 that have no magnetic order. Its competing phases and elements may have used any of our builds. Put on one zero, their energies agreed within 0.13 meV per atom in nine of ten, but about one magnetic run in fifty ended in another state."}, "notes": ["The moments are spins alone, and a site's is that within a sphere whose radius is about 0.4 of its atom's shortest bond.", "The values with spin–orbit coupling rest on a further run, with no atom moved and the spins started along c. All the others leave it out.", "r²SCAN puts the magnetic metals Cr, Fe and Co too low in energy beside many of their compounds, so one that has been made can seem unstable, most of all where that element is among its competing phases.", "Plain r²SCAN's moments in the antiferromagnetic metals that we tested were about right where the measured ones are large, but 1 to 2 μB too high where those are about 2 μB or less. Plain r²SCAN also gives moments, small or large, to many metals that have no magnetic order."], "caution": "Some of these results are doubtful; see the notes after them.", "values": {"magnetic_order": "antiferromagnetic", "kind_of_order_is_decided_in_this_method": true, "net_moment_μB_per_formula_unit": 0.0, "site_moments_μB": {"Sc": [0.2, -0.2], "Hf": [0.21, -0.21], "Co": [1.28, -1.28]}, "with_spin_orbit": {"sizes_of_spin_moments_μB": {"Sc": 0.2, "Hf": 0.21, "Co": 1.28}}, "without_it_on_the_same_k_points": {"sizes_of_spin_moments_μB": {"Sc": 0.2, "Hf": 0.22, "Co": 1.28}}, "list_of_orders": [{"order": "the ground state's order (spins opposed in none of the Co–Co pairs at 3.10 Å, none at 3.12 Å, none at 3.15 Å and all at 6.50 Å)", "energy_meV_per_magnetic_atom": -16.0}, {"order": "parallel spins", "energy_meV_per_magnetic_atom": 0}, {"order": "spins opposed in none of the Co–Co pairs at 3.10 Å, all at 3.12 Å, none at 3.15 Å and none at 6.50 Å", "energy_meV_per_magnetic_atom": 5.9}, {"order": "spins opposed in none of the Co–Co pairs at 3.10 Å, all at 3.12 Å, none at 3.15 Å and all at 6.50 Å", "energy_meV_per_magnetic_atom": 11.6}, {"order": "spins opposed in all of the Co–Co pairs at 3.10 Å, none at 3.12 Å, none at 3.15 Å and all at 6.50 Å", "energy_meV_per_magnetic_atom": 85}]}, "structure": {"cell": {"a": 3.148, "b": 18.782, "c": 3.102}, "sites": [["Sc", "4i", 0, 0.1677, 0], ["Hf", "2a", 0, 0, 0], ["Co", "4j", 0, 0.4169, 0.5]], "relaxed_in": "r²SCAN", "starting_structure": "a calculated one from the Alexandria database"}, "ground_state": {"method": "r²SCAN", "program": "dft", "energy_above_hull_meV_per_atom": 68}, "notes_on_the_results": {"notes": ["By their coarse meshes of k-points, the list's energies can be several meV off.", "Spins are parallel out to 6.30 Å, and opposed in all of the Co–Co pairs at 6.47 Å and in none at 6.95 Å. The spins form (010) layers 3.1 to 6.3 Å apart, two up and two down.", "This is the lowest state found from 13 collinear starts. The list's distances and energies, per Co, are from rougher runs with fewer k-points, on the structure relaxed from parallel spins. With the two compared states relaxed and with the full k-points, this state lies 16.0 meV per Co below parallel spins. The list leaves out further states, from +89 up."]}}